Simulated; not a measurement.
{"formula": "CsCoRu2O8", "space_group": "R-3", "property": "band gap", "method": {"name": "HSE06, without phonons or spin–orbit coupling", "program": "dft", "known_error": "In our tests HSE06 and r²SCAN disagreed on which magnets are half-metals, as on Co₂MnSi and Co₂FeSi, and we have no test of one spin's gap against measurement."}, "notes": ["HSE06 exaggerates a metal's splitting of the spins, and can make a half-metal of one that really has no such gap, or no moments.", "The calculation keeps the crystal's symmetry, so it could miss a gap that needs orbitals or charges to order, or atoms to pair.", "Spin–orbit coupling, which is left out, can open a gap in a partly filled 4d or 5d shell.", "An atomic sphere holds only a third to three quarters of a 4d or 5d ion's spin.", "The remaining notes are on the crystal's structure and ground state.", "r²SCAN+U can choose the wrong magnetic order, or give one to a crystal that really has none."], "caution": "The crystal's structure or ground state is in some doubt; see the notes after the results.", "structure": {"cell": {"a": 5.211, "c": 25.945}, "sites": [["Cs", "3a", 0, 0, 0], ["Co", "3b", 0, 0, 0.5], ["Ru", "6c", 0, 0, 0.2321], ["O", "6c", 0, 0, 0.2989], ["O", "18f", 0.0017, 0.3625, 0.1216]], "relaxed_in": "r²SCAN+U (U = 2.3 eV on Co)", "starting_structure": "a calculated one from the Alexandria database"}, "values": {"band_gap_eV": 0.0, "gap_of_one_spin_eV": 2.98, "sizes_of_the_largest_moments_within_atomic_spheres_μB": {"Co": 2.58, "Ru": 0.6, "O": 0.16}}, "ground_state": {"method": "r²SCAN+U", "program": "dft", "energy_above_hull_meV_per_atom": 86, "band_gap_eV": 0.0, "magnetic_order": "ferrimagnetic", "kind_of_order_is_decided_in_this_method": false}, "notes_on_the_results": {"notes": ["It is a half-metal in HSE06: the spin of the positive moments has a gap of 2.98 eV, with the Fermi level about 1.6 eV above the gap's lower edge.", "In r²SCAN+U it is a half-metal too.", "The remaining notes are on the crystal's structure and ground state.", "The magnetic order is undecided, since the states that were compared may fill their orbitals differently.", "A distortion to a lower symmetry strains the crystal by up to 2.0% and shifts atoms by up to 0.05 Å, which is averaged out in the structure that is given.", "The ground state's Fermi level lies about 0.1 eV below a gap of about 0.6 eV, with 1 hole between them for every 12 atoms.", "The crystal comes out as a metal with its U, which suits insulators: a U favours moments, and an order of charges or orbitals that would open a gap can be missed.", "The ground state leaves out spin–orbit coupling, which is strong on Ru, and can change or remove the moments, and with them the order and any gap."]}, "run_times": {"this_property": ["HSE06 single point with band energies, 2 runs (12 atoms, 90 k-points, bands at 17 k-points, spin-polarised): 62 to 87 s each on 16 vCPUs.", "PBEsol+U single point, 4 runs (12 atoms, 18 k-points, spin-polarised): 9 to 12 s each on 4 vCPUs (Intel Xeon), summing to 40 s.", "PBEsol+U search for the lowest filling of the orbitals (12 atoms, 18 k-points, spin-polarised, light settings): 47 s on 4 vCPUs (Intel Xeon).", "Together these used 46 vCPU-minutes."]}}